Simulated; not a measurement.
{"formula": "La2Au3Si3", "space_group": "Pmmn", "property": "optical response and colour of a metal", "method": {"name": "r²SCAN", "program": "dft", "known_error": "In our tests on 21 metals, its reflectance near 633 nm missed the measured one by 4 percentage points in the median, but by 19 to 28 in copper, TiN and AuAl₂, and in an earlier test by 38 in VN."}, "notes": ["The spectrum is that of independent particles, without local fields or spin–orbit coupling. The free electrons' damping isn't calculated, but taken as 0.1 eV. The transitions between bands are smeared by 0.1 eV, and their lifetimes, which would smooth peaks and dips, are left out.", "A reflectance is a flat surface's at normal incidence, and the colour is that of its mirror reflection in daylight. They and ε are means over polarisations. The film is free-standing and has that mean ε, and the sunlight is AM1.5G. The sphere is far smaller than the wavelength, and a value for a range is a mean over photon energy.", "r²SCAN puts the filled d bands of Au too high, so any transitions from them begin too low, in a true metal by some tenths of an eV. r²SCAN misplaces the f levels of La, so the transitions from or to them are unreliable.", "The lowest plasmon is taken as the first energy at which ε₁ rises through zero with an ε₂ under 2, or under 5 if that zero is sharp. The strongest peak of energy loss can lie far higher. Over 8 eV ε₁ often grazes zero, so the plasmon can be many eV wide, and another zero could have counted. Its energy hasn't been tested against measurement."], "structure": {"origin_choice": 2, "cell": {"a": 4.345, "b": 4.366, "c": 17.716}, "sites": [["La", "2a", 0.25, 0.25, 0.143], ["La", "2b", 0.25, 0.75, 0.6432], ["Au", "2a", 0.25, 0.25, 0.5031], ["Au", "2a", 0.25, 0.25, 0.7814], ["Au", "2b", 0.25, 0.75, -0.0001], ["Si", "2a", 0.25, 0.25, 0.9203], ["Si", "2b", 0.25, 0.75, 0.2867], ["Si", "2b", 0.25, 0.75, 0.4211]], "relaxed_in": "r²SCAN", "starting_structure": "a guess, made by putting other elements into another crystal's structure, and relaxing or resizing it with learned potentials"}, "values": {"unscreened_plasma_energy_of_free_electrons_eV": 3.31, "least_unscreened_plasma_energy_over_polarisations_eV": 2.79, "polarisation_of_plasmon_and_onset": "along b", "lowest_plasmon_eV": 13.08, "interband_onset_eV": null, "reflectance_percent": {"450 nm": 45, "550 nm": 49, "633 nm": 49, "650 nm": 49}, "permittivity_at_633_nm": {"ε1": 4.6, "ε2": 18}, "interband_ε2": {"0.5 eV": 47, "0.75 eV": 30, "1 eV": 27, "1.25 eV": 21, "1.5 eV": 17, "2 eV": 18, "3 eV": 12, "5 eV": 9.1}, "colour_CIELAB": {"L*": 75, "a*": 0, "b*": 4, "C*": 4}, "sunlight_absorbed_by_an_opaque_piece_percent": 48, "daylight_through_a_10_nm_film_percent": 27, "width_of_hyperbolic_range_eV": 0.0, "absorption_of_a_small_sphere_in_water_um2_per_um3": {"400 to 700 nm": 15, "700 to 1350 nm": 6.4}, "mean_interband_ε2_from_800_to_2500_nm": 27}, "ground_state": {"method": "r²SCAN", "program": "dft", "energy_above_hull_meV_per_atom": 2, "magnetic_order": "none"}, "notes_on_the_results": {"notes": ["The free electrons' plasma energy is 3.31 eV (3.5 along a, 3.6 along b and 2.8 along c). The plasmon is given for light polarised along b, where the crystal conducts best. That polarisation's ε₁ first rises through zero at 0.78 eV, but with an ε₂ of 17 that is too damped to count as a plasmon. The lowest zero that is sharp, or has little loss, is the plasmon at 13.08 eV.", "For light polarised along b, the ε₂ of the transitions between bands is already over 1 at 0.3 eV, the lowest energy that is looked at, so no onset is given. A clear window, in which it stays under 1 just above the plasmon, is looked for only where the plasmon lies under 5 eV.", "At 633 nm, depending on the polarisation, it reflects 51% along a, 46% along b and 50% along c, a contrast of 5 points.", "The absorption of a small sphere of it in water has no strong, clear peak between 0.5 and 5 eV, but rises to 51 μm² per μm³ by 5 eV. The sphere's plasmon needs ε₁ near −3.5 and a small ε₂.", "From 3.19 eV to 5.13 eV, ε₁ is negative for one polarisation and positive for another, and that is the widest of several such stretches. But to count as hyperbolic it has to be larger in size than ε₂ in both, and no such range is 0.05 eV wide. Within that stretch it comes nearest at 4.68 eV, where ε is −0.91 + 8.8i along a, 0.95 + 9.1i along b and 1.8 + 8.4i along c."]}, "run_times": {"this_property": ["r²SCAN single point with independent-particle optics (16 atoms, 196 k-points, 98-point k-mesh for the optics, 238 bands, k·p interpolation between the k-points): 74 s on 16 vCPUs (AMD EPYC)."]}}